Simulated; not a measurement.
{"formula": "MgNiSn", "space_group": "P4/nmm", "property": "Bader charges", "method": {"name": "r²SCAN, with Bader's analysis of the density", "program": "our DFT code", "known_error": "In our tests on over 100 crystals, our DFT code's and VASP's mean charges of an element differed by 0.01 e in the median, and by about 0.3 e at most, in perchlorates, where our DFT code's match a calculation with all the electrons."}, "notes": ["A Bader charge is not an oxidation state: in a salt it's usually smaller, and in an alloy it also counts how the atoms share the space.", "Our own script averages the atoms' charges, and gives any maximum of the density on a bond between two like atoms of a non-metal or metalloid to those atoms.", "Electrons between the atoms, as in an electride, count as an atom's unless the density has a maximum there.", "The values leave out spin–orbit coupling."], "caution": "The crystal's structure or ground state is in some doubt; see the notes after the results.", "values": {"mean_charges_e": {"Mg": 1.56, "Ni": -0.79, "Sn": -0.78}, "mean_basin_volumes_Å3": {"Mg": 6.6, "Ni": 17.0, "Sn": 31.7}}, "structure": {"origin_choice": 2, "cell": {"a": 4.229, "c": 6.188}, "sites": [["Mg", "2c", 0.25, 0.25, 0.2794], ["Ni", "2a", 0.75, 0.25, 0], ["Sn", "2c", 0.25, 0.25, 0.7564]], "relaxed_in": "r²SCAN", "starting_structure": "a calculated one from the Alexandria database"}, "ground_state": {"method": "r²SCAN", "program": "our DFT code", "energy_above_hull_meV_per_atom": 49, "magnetic_order": "none"}, "notes_on_the_results": {"notes": ["The remaining notes are on the crystal's structure and ground state.", "The crystal lies 49 meV per atom above another structure of this formula, one from Alexandria in space group Pnma."]}, "run_times": {"this_property": ["Our DFT code, r²SCAN single point with Bader charges (6 atoms, 810 k-points): 29 s on 4 vCPUs (Intel Xeon)."]}}